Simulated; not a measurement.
{"formula": "BaCaFe4O8", "space_group": "P-31m", "property": "surface energy and band edges", "of": {"face": "(1 0 -1 2)", "termination": "O, with O at 0.18 Å, O at 0.36 Å and Fe at 0.62 Å beneath it as cut"}, "method": {"name": "r²SCAN+U (U = 2.5 eV on Fe) on a slab", "program": "dft"}, "notes": ["The cut breaks 9.1 Ba–O (2.95 to 3.13 Å), 6.1 Fe–O (1.85 to 1.87 Å) and 3.0 Ca–O (2.35 Å) bonds per nm², for the two new faces together.", "With a U, the d or f electrons at a face may have several states, and no other was sought.", "The slab is bare and stoichiometric. A learned potential (PET-OMat) chose its cut and starting positions, from which r²SCAN+U relaxed it, with its middle held.", "The remaining notes are on the crystal's structure and ground state.", "In our tests on oxides, the gap in r²SCAN with a U missed measured ones by 0.5 eV on average, and was about as often too wide as too narrow.", "r²SCAN+U can choose the wrong magnetic order, or give one to a crystal that really has none."], "caution": "Some of these results are doubtful; see the notes after them.", "values": {"surface_energy_J_per_m2": null, "ionisation_energy_eV": null, "electron_affinity_eV": null}, "structure": {"cell": {"a": 5.421, "c": 7.698}, "sites": [["Ba", "1a", 0, 0, 0], ["Ca", "1b", 0, 0, 0.5], ["Fe", "4h", "1/3", "2/3", 0.2402], ["O", "2c", "1/3", "2/3", 0], ["O", "6k", 0.3319, 0, 0.3029]], "relaxed_in": "r²SCAN+U (U = 2.5 eV on Fe)", "starting_structure": "a measured one from the Crystallography Open Database", "slab": {"atoms": 84, "thickness_A": 17.9, "surface_cell": {"a": 5.42, "b": 12.14, "gamma": 90.0}}}, "ground_state": {"method": "r²SCAN+U", "program": "dft", "energy_above_hull_meV_per_atom": 0, "magnetic_order": "antiferromagnetic"}, "notes_on_the_results": {"notes": ["The slab, or the cell that it's set against, may not have kept the crystal's state of spins and orbitals, since the slab has under a quarter of that cell's gap. So its figures are unreliable, and none is given as a value."], "on_the_method": {"known_error": "None applies, since it gives no value."}}, "run_times": {"this_property": ["The learned potential PET-OMat, first guess at the structure, which DFT may not use (14 atoms): 10 s on 4 vCPUs (AMD EPYC).", "The learned potential PET-OMat, screening and relaxations of candidate slabs, 4 runs: from 2.5 min (at most 96 atoms, 1 face) to 7.2 min (at most 200 atoms, 1 face) on 16 vCPUs, summing to 18 min.", "r²SCAN+U relaxation in a fixed cell, 8 runs (spin-polarised, cell with vacuum): from 55 s (56 atoms, 6 k-points, 6 steps) to 7.6 min (140 atoms, 6 k-points, 6 steps) on 16 vCPUs (AMD EPYC), summing to 21 min.", "r²SCAN+U single point, 16 runs (spin-polarised): from 15 s (28 atoms, 36 k-points) to 3.6 min (140 atoms, 6 k-points, cell with vacuum) on 16 vCPUs (AMD EPYC), summing to 22 min.", "r²SCAN+U single point with band energies, 4 runs (spin-polarised, cell with vacuum): from 3.4 min (84 atoms, 12 k-points, bands at 22 k-points) to 11 min (140 atoms, 6 k-points, bands at 17 k-points) on 16 vCPUs (AMD EPYC), summing to 22 min.", "r²SCAN+U single point with band energies, 2 runs (14 atoms, bands at 1 k-point, spin-polarised): 11 s (48 k-points) and 14 s (24 k-points) on 4 vCPUs (AMD EPYC).", "HSE06 single point (14 atoms, 24 k-points, spin-polarised): 17 s on 16 vCPUs (AMD EPYC).", "HSE06 single point, unfinished, 3 runs (56 atoms, 6 k-points, spin-polarised, cell with vacuum): 5.0 h each on 16 vCPUs (AMD EPYC), summing to 15 h.", "HSE06 single point, unfinished (84 atoms, 4 k-points, spin-polarised, cell with vacuum): 5.0 h on 32 vCPUs (AMD EPYC).", "Together these used 422 vCPU-hours.", "These runs were for 4 cuts of its faces together."]}}